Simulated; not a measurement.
{"formula": "EuCuGa3", "space_group": "I4mm", "property": "Mössbauer parameters", "of": {"nucleus": "151Eu"}, "method": {"name": "r²SCAN", "program": "dft", "known_error": "In our tests its isomer shifts missed 26 measured ones by 1.3 mm/s on average, of a range of 14."}, "notes": ["The parameters are for atoms at rest. Velocities are for the γ ray of 21.54 keV. The coupling is eQVzz, for the ground level's tabulated quadrupole moment Q of +903 mb (Stone, IAEA, INDC(NDS)-0833, 2021).", "The isomer shift is against EuF₃, from the density at the nucleus by a straight line that is fitted to the measured shifts of 26 sites. It spreads the shifts of Eu(II) about half as widely again as they are measured. For Eu(III) it has held only in oxides and a fluoride. Beside Cl and Br, r²SCAN left that ion partly divalent, and its shift 4 mm/s too low. We haven't compared this nucleus's calculated couplings with measured ones.", "Spin–orbit coupling is left out, which can move the gradients at and beside Eu. In our tests it moved some heavy elements' by next to nothing, and Bi's in Bi₂Se₃ by over half.", "The gradients are those of the magnetic state, whose order, uneven filling of the orbitals or slight distortion can give a site a gradient or an asymmetry that the structure's symmetry forbids.", "In a metal, Eu that is really trivalent or of intermediate valence can come out too nearly divalent, with a shift that is several mm/s too low.", "The remaining notes are on the crystal's structure and ground state.", "r²SCAN puts Eu's filled 4f levels too high, which narrows the gap of a compound of divalent Eu or closes it, and its volume can be 5% too small.", "r²SCAN can choose the wrong magnetic order in a metal."], "values": {"sites": {"Eu": {"isomer_shift_mm_per_s": -8.8, "quadrupole_coupling_mm_per_s": 8.84, "Vzz_1e21_V_per_m2": 7.03, "asymmetry": 0.08, "Vzz_axis": "along c"}}}, "structure": {"cell": {"a": 4.218, "c": 10.531}, "sites": [["Eu", "2a", 0, 0, 0], ["Cu", "2a", 0, 0, 0.3734], ["Ga", "2a", 0, 0, 0.6017], ["Ga", "4b", 0, 0.5, 0.2536]], "relaxed_in": "r²SCAN", "starting_structure": "a measured one from the Crystallography Open Database"}, "ground_state": {"method": "r²SCAN", "program": "dft", "energy_above_hull_meV_per_atom": 0, "magnetic_order": "antiferromagnetic"}, "notes_on_the_results": {"notes": ["No hyperfine field is given, since in our tests at Eu and Gd its contact part was 3 to 8 times the whole measured field."]}, "run_times": {"this_property": ["r²SCAN single point with electric field gradients, 2 runs (10 atoms, spin-polarised): 1.7 min (972 k-points) and 4.6 min (2,160 k-points) on 16 vCPUs (AMD EPYC)."]}}